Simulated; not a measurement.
{"formula": "Mg3ZnO4", "space_group": "P-43m", "property": "point defect", "of": {"defect": "Mg on Zn's site"}, "method": {"name": "DD-RSH-CAM supercell at one k-point, with the atoms held where r²SCAN left them after a search in PBEsol, and corrected for its size", "program": "VASP 6.6.1, with our DFT code for the band gap and the permittivities, and pydefect 0.10.1 for the correction"}, "notes": ["An electron that might trap itself beside it wasn't sought. This Mg has no valence electron left to give once the defect's charge is 0, so at +2 the further holes are on the host's atoms. Only the nearest neighbours are listed, so longer bonds may be left out.", "In our tests on nine oxides of Zn, Cd or main-group metals, DD-RSH-CAM's gap was always wider than the measured one, by 0.7 eV on average. So this gap may be too wide, and levels may lie nearer one edge or both than is given.", "The remaining notes are on the crystal's structure and ground state.", "The gap in r²SCAN is typically 20 to 30% too narrow, by our tests."], "caution": "Some of these results are doubtful; see the notes after them.", "structure": {"cell": {"a": 4.557}, "sites": [["Mg", "3c", 0, 0.5, 0.5], ["Zn", "1a", 0, 0, 0], ["O", "4e", 0.2518, 0.2518, 0.2518]], "relaxed_in": "r²SCAN", "starting_structure": "a calculated one from the Alexandria database"}, "values": {"host_band_gap_eV": 6.49, "stable_charges": null, "transition_levels": [{"charges": "+2/+1", "above_valence_band_eV": null, "below_conduction_band_eV": null}, {"charges": "+1/0", "above_valence_band_eV": null, "below_conduction_band_eV": null}]}, "ground_state": {"method": "r²SCAN", "program": "our DFT code", "energy_above_hull_meV_per_atom": 107, "magnetic_order": "none"}, "notes_on_the_results": {"notes": ["Charges from +2 to −2 were calculated, in a supercell of 72 atoms whose images lie 10.2 Å apart. There, at one mean-value k-point, away from Γ, VASP relaxed 16 defect structures with PBEsol, and then, with r²SCAN, the best at each charge that the defect held. A relaxation stops, often at its first step in the second functional, once it is predicted to gain under 4 meV more in the first or 8 meV in the second, and that gain is counted. One that runs out of steps may have up to 50 meV left. The size correction (after Kumagai and Oba) uses a static permittivity of 6.3.", "VASP then ran DD-RSH-CAM on three of the defect's structures and on the perfect cell, with the atoms held. Those are the states that were stable in r²SCAN or might become so, and the hybrid hasn't tested any other charge. The valence-band top is the perfect cell's highest level, moved by r²SCAN's step from its k-point to the true top, and the gap of 6.5 eV is DD-RSH-CAM's by our DFT code. DD-RSH-CAM's share of exact exchange falls from 100% at short range to 32% at long range, which is the inverse of the crystal's electronic permittivity, and is half way between at 0.4 Å.", "The study in r²SCAN has these doubts. A hole traps itself beside it by 0.47 eV, and in the perfect crystal by 0.42 eV, so the defect hardly binds it, and the energy and levels at a charge of +1 aren't counted. The hybrid ran only on its structures, so a level beside a charge of +1 isn't settled here either.", "As the Fermi level rises through the gap, the defect's charge seems to go from +2 to +1, then 0. (+2/+1) isn't settled, and came out 0.61 eV above the valence-band top and 5.88 eV below the conduction-band bottom. (+1/0) isn't settled, and came out 0.90 eV above the valence-band top and 5.59 eV below the conduction-band bottom. No negative state was found to be stable in the gap.", "Counting from the valence-band top, the study from r²SCAN's energies, in HSE06's gap of 4.5 eV, has (+1/0) at 0.47 eV. That puts (+1/0) 3.99 eV below HSE06's conduction-band bottom. That study's energy at a charge of +1 isn't plain r²SCAN's, whose self-interaction tends to spread a carrier. The trapped hole's energy is taken from its orbital, as calculated in the same structure without that carrier. Not all of that study's levels are settled.", "At a charge of 0, it has 4 O at 1.98 Å, where Zn had 4 O at 1.99 Å. At a charge of +1, with one unpaired electron and 60% of the atoms' spin on one O, it has 4 O at 1.98 Å, where Zn had 4 O at 1.99 Å. At a charge of +2, it has 4 O at 1.88 to 1.98 Å, where Zn had 4 O at 1.99 Å, and lies 0.3 Å off the site, and 2 O atoms have moved 0.9 Å off their sites, and two O have formed a bond of 1.56 Å.", "At a charge of +1, DD-RSH-CAM leaves a force of 1.8 eV/Å, net of any in the perfect cell, on an atom, so that state might gain up to some tenths of an eV by relaxing. With self-interaction taken out, the study in r²SCAN traps a hole 0.47 eV from the valence-band top, at a charge of +1. Methods can differ by half an eV or more on such a carrier, even on one structure.", "The remaining notes are on the crystal's structure and ground state.", "Another structure of this formula, one from the Materials Project in space group Pm-3m, lies 85 meV per atom below the crystal."], "on_the_method": {"known_error": "This sort of defect wasn't checked systematically, but donors' levels deeper than 0.1 eV were 0.4 eV from measured ones on average, and anion vacancies' 0.2 eV."}}, "run_times": {"this_property": ["Our DFT code, r²SCAN DFPT permittivity and Born charges with their ground state (8 atoms, 5×5×5 k-mesh, further k-points of its own for the field's response): 13 s on 4 vCPUs (AMD EPYC).", "Our DFT code, RPA@r²SCAN dielectric matrix at one q-point with its ground state (8 atoms, 4 k-points, 850 empty bands, 150 eV screening cutoff): 11 s on 4 vCPUs (AMD EPYC).", "Our DFT code, DD-RSH-CAM single point (8 atoms, 54 k-points): 9 s on 16 vCPUs (AMD EPYC).", "Our DFT code, DD-RSH-CAM's screened stand-in single point with band energies (8 atoms, 54 k-points, bands at 1 k-point): 12 s on 16 vCPUs (AMD EPYC).", "Our DFT code, r²SCAN single point (8 atoms, 5×5×5 k-mesh): 5 s on 4 vCPUs (AMD EPYC).", "Our DFT code, HSE06 single point with band energies (8 atoms, 54 k-points, bands at 1 k-point): 9 s on 16 vCPUs (AMD EPYC).", "Our DFT code, r²SCAN single point with band energies (8 atoms, 256 k-points, bands at 4 k-points): 7 s on 4 vCPUs (AMD EPYC).", "Our DFT code, r²SCAN DFPT Γ-point phonons, permittivity and Born charges with their ground state (8 atoms, 5×5×5 k-mesh, further k-points of its own for the field's response): 24 s on 4 vCPUs (AMD EPYC).", "pydefect, finite-size charge corrections, 17 runs: 2 to 3 s each on 4 vCPUs (AMD EPYC), summing to 49 s.", "Its runs, timed or not, include those on the perfect crystal, and the semilocal search for the defect's structures."]}}